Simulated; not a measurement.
{"formula": "DyNi4P2", "space_group": "P4_2/mnm", "property": "optical response and colour of a metal", "method": {"name": "r²SCAN", "program": "our DFT code", "known_error": "In our tests on 21 metals, its reflectance near 633 nm missed the measured one by 4 percentage points in the median, but by 19 to 28 in copper, TiN and AuAl₂, and in an earlier test by 38 in VN."}, "notes": ["The spectrum is that of independent particles, without local fields or spin–orbit coupling. The free electrons' damping isn't calculated, but taken as 0.1 eV. The transitions between bands are smeared by 0.1 eV, and their lifetimes, which would smooth peaks and dips, are left out.", "A reflectance is a flat surface's at normal incidence, and the colour is that of its mirror reflection in daylight. They and ε are means over polarisations. The film is free-standing and has that mean ε, and the sunlight is AM1.5G. The sphere is far smaller than the wavelength, and a value for a range is a mean over photon energy.", "The 4f electrons of Dy are held in the core, so every transition from or to them is missing.", "The lowest plasmon is taken as the first energy at which ε₁ rises through zero with an ε₂ under 2, or under 5 if that zero is sharp. The strongest peak of energy loss can lie far higher. Over 8 eV ε₁ often grazes zero, so the plasmon can be many eV wide, and another zero could have counted. Its energy hasn't been tested against measurement.", "The remaining notes are on the crystal's structure and ground state.", "Dy is calculated as trivalent, with its 4f electrons held in the core, so their moment and levels are left out. Its PAW file is pslibrary's, regenerated with an added f projector that was set by agreement with VASP."], "values": {"unscreened_plasma_energy_of_free_electrons_eV": 2.83, "least_unscreened_plasma_energy_over_polarisations_eV": 2.6, "polarisation_of_plasmon_and_onset": "along c", "lowest_plasmon_eV": 19.09, "interband_onset_eV": null, "reflectance_percent": {"450 nm": 40, "550 nm": 48, "633 nm": 53, "650 nm": 54}, "permittivity_at_633_nm": {"ε1": -3.1, "ε2": 14}, "interband_ε2": {"0.5 eV": 108, "0.75 eV": 51, "1 eV": 29, "1.25 eV": 24, "1.5 eV": 20, "2 eV": 13, "3 eV": 9.8, "5 eV": 8.0}, "plasmonic_quality_−ε1/ε2_at_633_nm": 0.23, "colour_CIELAB": {"L*": 75, "a*": 2, "b*": 8, "C*": 9}, "sunlight_absorbed_by_an_opaque_piece_percent": 43, "daylight_through_a_10_nm_film_percent": 36, "width_of_hyperbolic_range_eV": 0.0, "absorption_of_a_small_sphere_in_water_um2_per_um3": {"400 to 700 nm": 21, "700 to 1350 nm": 6.4}, "mean_interband_ε2_from_800_to_2500_nm": 40}, "structure": {"cell": {"a": 7.055, "c": 3.567}, "sites": [["Dy", "2a", 0, 0, 0], ["Ni", "8i", 0.1634, 0.5842, 0], ["P", "4f", 0.2793, 0.2793, 0]], "relaxed_in": "r²SCAN", "starting_structure": "a calculated one from the Materials Project"}, "ground_state": {"method": "r²SCAN", "program": "our DFT code", "energy_above_hull_meV_per_atom": 7, "magnetic_order_without_4f_moments": "none"}, "notes_on_the_results": {"notes": ["The free electrons' plasma energy is 2.83 eV (2.6 across c and 3.2 along c). The plasmon is given for light polarised along c, where the crystal conducts best. That polarisation's ε₁ first rises through zero at 2.50 eV, but with an ε₂ of 8.4 that is too damped to count as a plasmon. The lowest zero that is sharp, or has little loss, is the plasmon at 19.09 eV.", "Up to 8 eV, the mean ε₂ of the transitions between bands has a local peak of 8.9 at 5.6 eV. For light polarised along c, the ε₂ of the transitions between bands is already over 1 at 0.3 eV, the lowest energy that is looked at, so no onset is given. A clear window, in which it stays under 1 just above the plasmon, is looked for only where the plasmon lies under 5 eV.", "At 633 nm, by axis, ε is −1.2 + 14i across c and −7.1 + 13i along c. Depending on the polarisation, it reflects 49% across c and 60% along c, a contrast of 11 points.", "Between 0.5 and 5 eV, a small sphere of it in water absorbs with its most prominent peak at 3.98 eV, where its cross-section for each volume is 43 μm² per μm³ and ε is 0.70 + 7.2i for the polarisation that absorbs most. The sphere's plasmon needs ε₁ near −3.5 and a small ε₂.", "From 7.58 eV to 7.89 eV, ε₁ is negative for one polarisation and positive for another, and that is the widest of several such stretches. But to count as hyperbolic it has to be larger in size than ε₂ in both, and no such range is 0.05 eV wide. Within that stretch it comes nearest at 7.72 eV, where ε is 0.56 + 7.3i across c and −0.30 + 6.2i along c."]}, "run_times": {"this_property": ["Our DFT code, r²SCAN single point with independent-particle optics (14 atoms, 350 k-points, 107 empty bands): 47 min on 4 vCPUs (AMD EPYC)."]}}